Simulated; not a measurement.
{"formula": "Rh2VSi", "space_group": "Cmcm", "property": "magnetocrystalline anisotropy and orbital moments", "method": {"name": "r²SCAN with spin–orbit coupling, in the projected form, by second variation, summed by tetrahedra", "program": "dft", "known_error": "On 20 ferromagnetic metals in our tests, given their measured structures and orders, it had the measured easy direction for 16 and the anisotropy constant within a factor of two for 10, but another order can reverse its sign. r²SCAN has no unique form for spins that can tilt. On 60 random magnets with small cells, in the DFT code but with smearing, older PAW data and coarser k-meshes, the spin–orbit part in its multicollinear form, which we trust less, differed from the projected form's by a median of 21%, and had the other sign for 6. In the projected form, second variation came within 10% of self-consistent runs for 56 of the 58 of those that had both."}, "notes": ["The anisotropy is for 0 K, and includes the dipolar energy. We haven't tested the orbital moments against measurements.", "The remaining notes are on the crystal's structure and ground state.", "r²SCAN can give a metal moments that are too large, or that the real one lacks, and can choose the wrong order."], "values": {"anisotropy_constant_MJ_per_m3": 0.35, "anisotropy_energy_meV_per_magnetic_atom": 0.12, "easy_axis": "c", "hard_axis": "a", "direction_is_clear_of_the_k_point_error": true, "orbital_moments_μB": {"spins along c": {"Rh": 0.004, "V": -0.009}, "spins along b": {"Rh": 0.003, "V": -0.002}}}, "structure": {"cell": {"a": 2.836, "b": 10.599, "c": 7.128}, "sites": [["Rh", "8f", 0, 0.1291, 0.0464], ["V", "4c", 0, 0.4711, 0.25], ["Si", "4c", 0, 0.7562, 0.25]], "relaxed_in": "r²SCAN", "starting_structure": "a calculated one from the Alexandria database"}, "ground_state": {"method": "r²SCAN", "program": "dft", "energy_above_hull_meV_per_atom": 18, "magnetic_order": "antiferromagnetic"}, "notes_on_the_results": {"notes": ["In the calculated order, spins are parallel out to 2.84 Å, and opposed in all of the V–V pairs at 3.62 Å and in all at 4.60 Å. The real crystal's pattern can be another.", "Spin–orbit coupling is added to the collinear state by second variation. In r²SCAN the spin moments within atomic spheres are Rh ±0.07, V ±1.47 μB.", "The easiest direction is c. Spins along b cost 0.116 meV per magnetic atom more, and along a, the hardest, 0.265. The barrier between the first two is K = 0.348 MJ/m³, to within about 0.042 from the k-points and how they are summed.", "In meV per magnetic atom, the energy along b less that along c is made of +0.121 from spin–orbit coupling in second variation with smearing, +0.003 from removing the smearing and −0.008 from the dipolar fields between the atoms (without a sample's shape). Half the change in each element's spin–orbit energy is Rh +0.103, V +0.008, Si +0.002. That splits what two elements cause together equally between them, and would add up to the first part if second order were exact.", "Orbital moments are means over a site's atoms, projected on orthogonalised (Löwdin) atomic orbitals, in second variation, and positive where parallel to the atom's spin.", "The dipolar part is summed over the spin density of the run without spin–orbit coupling. It leaves out each atom's field on itself, taking an atom to be all the points that lie nearest to it.", "In its projected form, r²SCAN sees the spin density only along the direction that is being tested, so a tilt of the spins away from that direction has no exchange field.", "The finest k-mesh has 1,872 points. The directions' energies are summed on it by tetrahedra, which have no smearing but converge more slowly with the k-mesh. The density, the spin and orbital moments and the elements' shares have a Gaussian smearing of 0.1 eV. The PAW data and the cutoff, of 495 eV, are the defaults of the DFT code."]}, "run_times": {"this_property": ["r²SCAN single point (16 atoms, 234 k-points, spin-polarised): 18 s on 8 vCPUs (Intel Xeon).", "NumPy and SciPy, dipolar sum over the spin density: 4 s on 8 vCPUs (Intel Xeon).", "r²SCAN single point with force-theorem magnetic anisotropy, continued from the converged state (16 atoms, 234 k-points, 1,872-point k-mesh for the non-self-consistent bands, spin-polarised): 4.5 min on 8 vCPUs (Intel Xeon).", "Together these used 39 vCPU-minutes."]}}